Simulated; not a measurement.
{"formula": "Y3RuGa3Sn2", "space_group": "P-62m", "property": "Mössbauer parameters", "of": {"nucleus": "99Ru"}, "method": {"name": "r²SCAN", "program": "dft", "known_error": "In our tests its isomer shifts missed 11 measured ones by 0.06 mm/s on average, of a range of 1.9."}, "notes": ["The parameters are for atoms at rest. Velocities are for the γ ray of 89.4 keV. The coupling is eQVzz, for the excited level's tabulated quadrupole moment Q of +231 mb (Stone, IAEA, INDC(NDS)-0833, 2021).", "The isomer shift is against Ru metal, from the density at the nucleus by a straight line that is fitted to the measured shifts of 11 sites. Four of those are complex ions, which we calculated in salts of our own choice. We haven't compared this nucleus's calculated couplings with measured ones.", "Spin–orbit coupling is left out, which can move the gradients at and beside Sn. In our tests it moved some heavy elements' by next to nothing, and Bi's in Bi₂Se₃ by over half."], "structure": {"cell": {"a": 7.244, "c": 4.345}, "sites": [["Y", "3f", 0.3889, 0, 0], ["Ru", "1a", 0, 0, 0], ["Ga", "3g", 0.7829, 0, 0.5], ["Sn", "2d", "1/3", "2/3", 0.5]], "relaxed_in": "r²SCAN", "starting_structure": "a calculated one from the Alexandria database"}, "values": {"sites": {"Ru": {"isomer_shift_mm_per_s": -0.32, "quadrupole_coupling_mm_per_s": 0.16, "Vzz_1e21_V_per_m2": 2.04, "asymmetry": 0, "Vzz_axis": "along c"}}}, "ground_state": {"method": "r²SCAN", "program": "dft", "energy_above_hull_meV_per_atom": 36, "magnetic_order": "none"}, "notes_on_the_results": {"notes": ["By Löwdin's projections, Ru's d orbitals hold 7.47 electrons, and dxy + dx²−y² − (dxz + dyz)/2 − dz² is +0.23, with z along the axis of Vzz. These counts move charge from anions to cations, so they compare only between sites with like neighbours, and to about 0.03 electron. A positive imbalance makes Vzz more positive, but uneven p orbitals, which aren't counted, often outweigh it."]}, "run_times": {"this_property": ["r²SCAN single point with electric field gradients (9 atoms, 2,736 k-points): 20 s on 16 vCPUs (AMD EPYC).", "r²SCAN single point with electric field gradients (9 atoms, 1,215 k-points): 37 s on 4 vCPUs (AMD EPYC).", "r²SCAN single point (9 atoms, 588 k-points): 35 s on 4 vCPUs (AMD EPYC).", "Together these used 10 vCPU-minutes."]}}